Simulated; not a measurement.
{"material": "amorphous SiO₂/largely crystalline HfO₂ with an oxide layer of 75% Zr and 25% Ge", "family": "dipole layers between amorphous silica and largely crystalline hafnia", "design": {"dopant": "Zr", "codopant": "Ge", "share": 25}, "added_cations_1e14_per_cm2": {"Ge": 1.81, "Zr": 5.44}, "method": "Learned potentials made this structure. NEP89 quenched the two films, and PET-MAD relaxed them, and then, with every mass set to 25 u, melted the middle of the stack at 5000 K, held it at 3200 K for 4.5 ps, cooled it to 1400 K in 9 ps and then to 100 K, and relaxed it. r²SCAN at 500 eV (PAW, Γ point, dipole correction) then relaxed it for up to 12 steps, towards 0.12 eV/Å. Atoms tagged 0 stayed where the potentials put them, and those tagged 2 moved as one body. The undoped stacks' and crystalline oxides' values were calculated beforehand in the DFT code, with the same PAW files. A threshold shift is the vacuum step of a blank, which is the same stack with a layer of HfO₂, less this stack's.", "check_against_measurements": "This method missed its check: for six elements, differences between mean shifts were 0.32 V off, where 0.25 was allowed and predicting no change gives 0.44. That supports a large change's direction, and not its size. The other quantities are unchecked. No measured shift was compared for Ge. No measured shift was compared for Zr.", "limits": "There is no silicon channel, gate metal or fixed charge, and the layer was put at the interface by hand. The potentials have no explicit long-range electrostatics. PET-MAD's energies favour large dipoles more than r²SCAN's do, so it probably exaggerates differences between layers. The slab's free faces can set its gap. The melt's height is fixed by an assumed volume for each oxide, which the added thickness mostly repeats.", "note": "This is one small glass. Its step scatters from glass to glass by 0.6 to 1.2 V, depending on the layer, so only the mean of many is a prediction. A state's shares are as the DFT code divides it among the atoms, and another division would give other shares.", "zero_of_the_shifts": "The blank only adds HfO₂ to HfO₂, which should shift nothing, yet its vacuum step lies 0.26 ± 0.05 V from that of the stack with no layer, for an unknown cause. So the zero of these shifts is unsure by about that much, and those from the blank were mostly more negative than the measured ones. This layer's mean shift is negative from the blank and positive from the stack with no layer, so the calculation doesn't show which way it moves a threshold.", "threshold_shift_of_all_cells_V": {"mean": -0.097, "standard_error": 0.07, "cells": 127, "mean_from_the_stack_with_no_layer": 0.168}, "r2SCAN": {"vacuum_step_hafnia_less_silica_eV": -2.776, "slab_gap_eV": 3.717, "highest_filled_state_shares": {"Si": 0.03, "O": 0.95, "Hf": 0.0, "Zr": 0.02, "Ge": 0.0}, "lowest_empty_state_shares": {"Si": 0.0, "O": 0.41, "Hf": 0.56, "Zr": 0.02, "Ge": 0.01}, "threshold_shift_V": 1.17, "largest_force_left_eV_per_angstrom": 0.042, "dopants": {"Ge": {"effective_coordination_number": 3.93, "oxygen_bond_angstrom": 1.757, "share_of_its_oxygens_on_Si": 0.5, "share_of_its_oxygens_on_Hf": 0.25}, "Zr": {"effective_coordination_number": 5.17, "oxygen_bond_angstrom": 2.073, "share_of_its_oxygens_on_Si": 0.45, "share_of_its_oxygens_on_Hf": 0.52}}, "Si_O_Si_bridges": 39, "oxygens_on_one_Si": 18, "O_O_bonds": 0}, "structure_from_the_learned_potentials": {"cell_angstrom": [10.5, 10.5, 29.0], "elements": "Si Si O O Si O O Si O Si Si Si O O O O Si Si O O O O Si O O O O O Si O Si O O O O O Si O Si O Si O O O O O O O O O Si O Si Si Si Si O Si O O O O O Si Si O O O O O O Si O Hf O Hf O O O O O O O O O Hf O Hf Hf O O O O O O Hf Hf O Hf Hf O O O O O O Hf Hf O Hf Hf Hf O O Hf O Hf O O Hf O Hf O O Hf Hf O Hf O O O O O O Hf O O O O Hf O Hf O O O O Zr O Zr O O O Ge Ge O O O Zr Zr O O O O Zr O Zr O O", "tags": "011000010001101000101101010110100101011010111000000101110001111011010101222121111121211212211212111121122221112122212222222212112221112211221111111111111111111111111111", "positions_angstrom": [[4.136, 7.156, 6.247], [6.756, 0.332, 12.726], [7.716, 3.211, 11.317], [8.192, 3.64, 8.566], [0.783, 10.255, 5.899], [3.46, 0.611, 8.931], [5.888, 6.121, 8.466], [1.941, 6.231, 11.038], [10.328, 5.417, 7.844], [1.398, 2.364, 6.393], [1.23, 7.497, 5.818], [5.94, 7.86, 15.228], [8.228, 10.312, 12.186], [1.045, 3.868, 5.969], [3.031, 2.585, 10.351], [9.166, 0.664, 8.764], [3.33, 0.616, 7.324], [4.938, 7.411, 8.863], [5.29, 7.25, 13.886], [4.761, 0.127, 6.785], [5.867, 3.679, 13.361], [9.404, 9.291, 14.292], [5.347, 4.935, 7.444], [0.159, 0.088, 16.516], [4.253, 4.158, 8.353], [5.738, 9.601, 12.628], [7.31, 9.97, 7.0], [2.963, 0.04, 11.523], [9.352, 9.234, 12.68], [4.71, 5.647, 6.128], [8.635, 3.809, 10.13], [0.608, 2.029, 7.774], [0.932, 1.259, 5.264], [1.037, 0.85, 10.038], [3.703, 7.352, 7.806], [3.008, 5.023, 10.799], [5.804, 9.42, 7.069], [5.294, 3.82, 10.761], [9.557, 6.635, 11.07], [8.168, 1.87, 6.619], [10.412, 1.633, 9.192], [9.794, 10.191, 6.496], [7.003, 1.029, 14.185], [5.991, 1.483, 11.859], [1.631, 5.449, 18.324], [0.265, 6.257, 5.375], [1.03, 7.616, 7.448], [5.348, 8.243, 6.0], [2.071, 10.156, 6.918], [5.714, 8.797, 8.572], [7.937, 3.423, 6.992], [10.002, 2.914, 10.106], [8.584, 0.428, 7.243], [2.633, 1.028, 10.242], [3.879, 3.926, 9.988], [5.709, 4.258, 14.869], [6.418, 3.913, 6.815], [10.377, 4.962, 6.282], [2.784, 7.264, 5.39], [4.73, 7.476, 10.464], [0.379, 9.553, 12.187], [9.681, 7.423, 9.609], [8.528, 3.72, 16.584], [0.256, 6.779, 8.613], [6.202, 3.08, 11.862], [7.513, 7.823, 15.655], [2.973, 2.084, 6.694], [8.683, 5.356, 10.607], [0.846, 8.879, 5.048], [8.958, 7.737, 12.097], [8.918, 4.305, 6.037], [9.834, 3.675, 15.583], [3.535, 0.255, 23.888], [10.155, 7.253, 22.424], [6.021, 2.003, 22.124], [8.42, 5.465, 19.825], [6.018, 5.502, 22.131], [7.277, 3.752, 19.926], [4.379, 9.1, 18.156], [7.301, 0.274, 20.033], [7.036, 1.993, 18.179], [4.581, 1.948, 18.326], [0.769, 9.001, 22.132], [9.785, 1.968, 18.39], [0.767, 5.504, 22.138], [9.076, 9.214, 16.202], [9.836, 3.782, 20.264], [2.242, 2.004, 23.516], [5.891, 0.235, 18.568], [8.783, 3.752, 23.893], [8.744, 2.008, 21.929], [9.733, 5.123, 14.927], [9.83, 0.248, 20.325], [3.497, 2.01, 21.932], [4.582, 7.191, 20.18], [10.154, 3.753, 22.421], [3.204, 1.953, 19.79], [9.619, 9.159, 18.357], [0.585, 3.671, 18.575], [8.436, 2.01, 19.829], [6.019, 9.002, 22.129], [6.889, 8.899, 18.42], [2.08, 7.25, 19.997], [3.495, 9.001, 21.936], [3.533, 3.752, 23.891], [8.741, 5.502, 21.936], [2.241, 5.502, 23.521], [3.129, 8.996, 19.786], [6.824, 5.377, 15.133], [8.38, 8.974, 19.898], [2.24, 9.001, 23.519], [0.537, 0.24, 18.652], [8.783, 0.255, 23.883], [8.782, 7.253, 23.894], [7.49, 9.001, 23.517], [1.709, 9.01, 18.186], [10.158, 0.253, 22.416], [6.342, 3.752, 23.942], [3.492, 5.502, 21.934], [7.492, 2.004, 23.513], [3.532, 7.252, 23.889], [4.907, 0.253, 22.418], [6.344, 0.255, 23.942], [1.092, 3.751, 23.948], [3.079, 5.454, 19.835], [7.49, 5.501, 23.519], [9.624, 5.419, 18.205], [5.831, 3.637, 18.44], [1.094, 0.254, 23.942], [1.092, 7.255, 23.952], [6.342, 7.253, 23.945], [7.673, 0.082, 16.707], [4.64, 0.203, 20.234], [1.761, 1.946, 18.236], [4.904, 3.752, 22.417], [8.744, 8.999, 21.934], [4.623, 3.821, 20.162], [2.073, 0.226, 20.073], [0.77, 2.005, 22.129], [4.904, 7.251, 22.418], [6.96, 5.568, 18.118], [5.836, 7.253, 18.627], [9.861, 7.236, 20.166], [2.055, 3.683, 20.056], [9.887, 7.384, 16.63], [2.588, 7.332, 12.0], [4.394, 8.176, 12.317], [0.433, 5.974, 11.653], [3.349, 9.168, 16.056], [4.265, 5.297, 18.06], [7.306, 7.166, 20.11], [0.767, 3.477, 16.367], [1.852, 10.186, 12.887], [3.818, 5.949, 16.426], [2.595, 7.148, 16.336], [1.588, 6.579, 9.51], [9.588, 2.207, 14.942], [1.243, 1.502, 15.681], [7.615, 1.849, 15.853], [5.261, 7.038, 16.541], [2.889, 9.184, 13.926], [2.885, 0.523, 16.196], [1.51, 1.147, 13.78], [0.537, 7.212, 18.416], [5.936, 3.142, 16.078], [8.424, 5.884, 16.279], [4.151, 4.788, 15.18], [5.25, 9.311, 15.52]]}, "structure_after_r2SCAN": {"cell_angstrom": [10.5, 10.5, 29.0], "elements": "Si Si O O Si O O Si O Si Si Si O O O O Si Si O O O O Si O O O O O Si O Si O O O O O Si O Si O Si O O O O O O O O O Si O Si Si Si Si O Si O O O O O Si Si O O O O O O Si O Hf O Hf O O O O O O O O O Hf O Hf Hf O O O O O O Hf Hf O Hf Hf O O O O O O Hf Hf O Hf Hf Hf O O Hf O Hf O O Hf O Hf O O Hf Hf O Hf O O O O O O Hf O O O O Hf O Hf O O O O Zr O Zr O O O Ge Ge O O O Zr Zr O O O O Zr O Zr O O", "tags": "011000010001101000101101010110100101011010111000000101110001111011010101222121111121211212211212111121122221112122212222222212112221112211221111111111111111111111111111", "positions_angstrom": [[4.136, 7.156, 6.247], [6.721, 0.084, 12.457], [7.712, 2.985, 11.259], [8.192, 3.64, 8.566], [0.783, 10.255, 5.899], [3.46, 0.611, 8.931], [5.888, 6.121, 8.466], [1.892, 6.096, 10.99], [10.328, 5.417, 7.844], [1.398, 2.364, 6.393], [1.23, 7.497, 5.818], [5.805, 7.526, 15.043], [8.198, 10.108, 11.921], [1.045, 3.868, 5.969], [2.995, 2.53, 10.381], [9.166, 0.664, 8.764], [3.33, 0.616, 7.324], [4.938, 7.411, 8.863], [5.116, 6.951, 13.717], [4.761, 0.127, 6.785], [5.724, 3.235, 13.176], [9.292, 9.136, 14.099], [5.347, 4.935, 7.444], [0.029, -0.369, 16.298], [4.253, 4.158, 8.353], [5.74, 9.334, 12.509], [7.31, 9.97, 7.0], [2.944, -0.095, 11.45], [9.291, 9.052, 12.496], [4.71, 5.647, 6.128], [8.615, 3.702, 10.124], [0.608, 2.029, 7.774], [0.932, 1.259, 5.264], [1.023, 0.796, 10.032], [3.703, 7.352, 7.806], [3.018, 4.949, 10.764], [5.804, 9.42, 7.069], [5.314, 3.659, 10.632], [9.504, 6.461, 11.03], [8.168, 1.87, 6.619], [10.422, 1.61, 9.181], [9.794, 10.191, 6.496], [6.914, 0.78, 13.92], [5.968, 1.192, 11.529], [1.432, 4.967, 18.03], [0.265, 6.257, 5.375], [1.03, 7.616, 7.448], [5.348, 8.243, 6.0], [2.071, 10.156, 6.918], [5.714, 8.797, 8.572], [7.937, 3.423, 6.992], [10.025, 2.888, 10.102], [8.584, 0.428, 7.243], [2.616, 0.974, 10.229], [3.866, 3.846, 9.946], [5.559, 3.842, 14.647], [6.418, 3.913, 6.815], [10.377, 4.962, 6.282], [2.784, 7.264, 5.39], [4.643, 7.39, 10.428], [0.324, 9.341, 12.01], [9.643, 7.324, 9.623], [8.393, 3.305, 16.301], [0.256, 6.779, 8.613], [6.167, 2.789, 11.666], [7.386, 7.422, 15.398], [2.973, 2.084, 6.694], [8.561, 5.226, 10.643], [0.846, 8.879, 5.048], [8.896, 7.521, 12.08], [8.918, 4.305, 6.037], [9.688, 3.238, 15.276], [3.262, -0.257, 23.583], [9.882, 6.741, 22.119], [5.748, 1.492, 21.819], [8.182, 4.975, 19.516], [5.746, 4.99, 21.826], [7.039, 3.256, 19.631], [4.189, 8.57, 17.916], [7.068, -0.227, 19.705], [6.832, 1.516, 17.882], [4.383, 1.45, 18.03], [0.497, 8.489, 21.827], [9.567, 1.484, 18.092], [0.495, 4.992, 21.833], [8.938, 8.78, 15.952], [9.586, 3.293, 19.961], [1.969, 1.492, 23.211], [5.693, -0.278, 18.232], [8.511, 3.24, 23.588], [8.472, 1.496, 21.624], [9.556, 4.673, 14.597], [9.579, -0.251, 20.03], [3.224, 1.498, 21.627], [4.338, 6.676, 19.907], [9.882, 3.241, 22.116], [2.996, 1.471, 19.476], [9.442, 8.645, 18.091], [0.358, 3.213, 18.294], [8.201, 1.516, 19.517], [5.747, 8.49, 21.824], [6.701, 8.381, 18.11], [1.839, 6.757, 19.711], [3.223, 8.489, 21.631], [3.26, 3.241, 23.586], [8.469, 4.99, 21.631], [1.968, 4.99, 23.216], [2.904, 8.504, 19.5], [6.658, 4.98, 14.873], [8.154, 8.469, 19.592], [1.968, 8.49, 23.214], [0.332, -0.25, 18.389], [8.511, -0.256, 23.578], [8.509, 6.741, 23.589], [7.217, 8.489, 23.212], [1.515, 8.529, 17.916], [9.885, -0.259, 22.111], [6.07, 3.24, 23.637], [3.219, 4.99, 21.629], [7.219, 1.492, 23.208], [3.259, 6.74, 23.584], [4.635, -0.258, 22.113], [6.072, -0.257, 23.637], [0.819, 3.239, 23.643], [2.852, 4.964, 19.527], [7.217, 4.99, 23.214], [9.426, 4.978, 17.921], [5.618, 3.156, 18.13], [0.822, -0.258, 23.637], [0.819, 6.743, 23.647], [6.069, 6.742, 23.64], [7.534, -0.367, 16.461], [4.411, -0.297, 19.927], [1.543, 1.483, 17.934], [4.631, 3.241, 22.112], [8.471, 8.487, 21.629], [4.37, 3.32, 19.852], [1.851, -0.248, 19.789], [0.497, 1.493, 21.824], [4.632, 6.739, 22.113], [6.763, 5.082, 17.841], [5.619, 6.75, 18.368], [9.617, 6.738, 19.887], [1.814, 3.191, 19.763], [9.763, 6.926, 16.306], [2.462, 7.196, 11.99], [4.27, 8.032, 12.243], [0.382, 5.758, 11.548], [3.201, 8.748, 15.844], [4.069, 4.861, 17.757], [7.065, 6.671, 19.845], [0.597, 3.093, 16.118], [1.772, 9.987, 12.722], [3.655, 5.541, 16.118], [2.425, 6.724, 16.042], [1.59, 6.557, 9.493], [9.468, 1.738, 14.727], [1.124, 1.106, 15.561], [7.496, 1.426, 15.644], [5.106, 6.619, 16.283], [2.8, 8.984, 13.775], [2.738, 0.074, 16.078], [1.436, 0.912, 13.65], [0.329, 6.73, 18.129], [5.784, 2.753, 15.877], [8.283, 5.448, 15.962], [3.997, 4.365, 14.902], [5.145, 8.971, 15.418]]}, "run_times": ["melt and quench of 2 cells with the learned potential PET-MAD, 64 runs (168 atoms): 2,061 to 4,903 s each on 4 vCPUs (AMD EPYC, Intel Xeon).", "r²SCAN relaxation, 128 runs (168 atoms): 101 to 600 s each on 16 vCPUs (AMD EPYC, Intel Xeon).", "HSE06 single point, 4 runs (168 atoms): 434 to 776 s each on 16 vCPUs (AMD EPYC, Intel Xeon)."]}